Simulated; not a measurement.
{"formula": "MnNi9Ga2", "space_group": "P4/mmm", "property": "magnetic moments under pressure", "method": {"name": "r²SCAN, from cells of slightly less and more volume with the shape and atoms relaxed, at 0 K", "program": "dft", "known_error": "In our tests of r²SCAN on three strongly magnetic metals, the net moment's fall with pressure was within 12% of the measured one in two of them, but three times too small in YFe₂, and in 29 crystals whose d ln m/d ln V was 1 or more, another meta-GGA found no magnetic order in half, and typically differed by a factor of two in the rest."}, "notes": ["The remaining notes are on the crystal's structure and ground state.", "r²SCAN can give a metal moments that are too large, or that the real one lacks, and can choose the wrong order."], "structure": {"cell": {"a": 3.548, "c": 10.586}, "sites": [["Mn", "1a", 0, 0, 0], ["Ni", "1c", 0.5, 0.5, 0], ["Ni", "2e", 0, 0.5, 0.5], ["Ni", "2h", 0.5, 0.5, 0.334], ["Ni", "4i", 0, 0.5, 0.1672], ["Ga", "2g", 0, 0, 0.3337]], "relaxed_in": "r²SCAN", "starting_structure": "a calculated one from the Materials Project"}, "values": {"log_moment_slope_with_log_volume": 0.93, "hydrostatic_bulk_modulus_GPa": 194}, "ground_state": {"method": "r²SCAN", "program": "dft", "energy_above_hull_meV_per_atom": 6, "magnetic_order": "ferromagnetic"}, "notes_on_the_results": {"notes": ["With 2% less and more volume (steps of 0.02 in ln V), and the shape and atoms relaxed, in the same magnetic order, the pressure changes by +4.08 and −3.70 GPa, which is a bulk modulus of 194 GPa. Each 1% of volume changes a by 0.33% and c by 0.34%.", "The integral of the spin density's size, which is 0.76 μB per atom, changes by −1.86% when squeezed and by +1.87% when stretched, so d ln m/d ln V is 0.93. The net moment changes by −0.128 and +0.130 μB per formula unit."]}, "run_times": {"this_property": ["r²SCAN relaxation in a fixed cell, 7 runs (12 atoms, 726 k-points, spin-polarised): from 17 s (1 step) to 45 s (3 steps) on 16 vCPUs, summing to 3.4 min."]}}